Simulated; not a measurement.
{"material": "amorphous SiO₂/largely crystalline HfO₂ with an oxide layer of Pa", "family": "dipole layers between amorphous silica and largely crystalline hafnia", "design": {"dopant": "Pa", "codopant": null, "share": 50}, "added_cations_1e14_per_cm2": {"Pa": 7.26}, "method": "Learned potentials made this structure. NEP89 quenched the two films, and PET-MAD relaxed them, and then, with every mass set to 25 u, melted the middle of the stack at 5000 K, held it at 3200 K for 4.5 ps, cooled it to 1400 K in 9 ps and then to 100 K, and relaxed it. r²SCAN at 500 eV (PAW, Γ point, dipole correction) then relaxed it for up to 12 steps, towards 0.12 eV/Å. Atoms tagged 0 stayed where the potentials put them, and those tagged 2 moved as one body. The undoped stacks' and crystalline oxides' values were calculated beforehand in the DFT code, with the same PAW files. A threshold shift is the vacuum step of a blank, which is the same stack with a layer of HfO₂, less this stack's.", "check_against_measurements": "This method missed its check: for six elements, differences between mean shifts were 0.32 V off, where 0.25 was allowed and predicting no change gives 0.44. That supports a large change's direction, and not its size. The other quantities are unchecked. No measured shift was compared for Pa.", "limits": "There is no silicon channel, gate metal or fixed charge, and the layer was put at the interface by hand. The potentials have no explicit long-range electrostatics. PET-MAD's energies favour large dipoles more than r²SCAN's do, so it probably exaggerates differences between layers. The slab's free faces can set its gap. The melt's height is fixed by an assumed volume for each oxide, which the added thickness mostly repeats.", "note": "This is one small glass. Its step scatters from glass to glass by 0.6 to 1.2 V, depending on the layer, so only the mean of many is a prediction. A state's shares are as the DFT code divides it among the atoms, and another division would give other shares.", "zero_of_the_shifts": "The blank only adds HfO₂ to HfO₂, which should shift nothing, yet its vacuum step lies 0.26 ± 0.05 V from that of the stack with no layer, for an unknown cause. So the zero of these shifts is unsure by about that much, and those from the blank were mostly more negative than the measured ones.", "threshold_shift_of_all_cells_V": {"mean": -0.263, "standard_error": 0.056, "cells": 127, "mean_from_the_stack_with_no_layer": 0.001}, "r2SCAN": {"vacuum_step_hafnia_less_silica_eV": -0.18, "slab_gap_eV": 2.737, "highest_filled_state_shares": {"Si": 0.0, "O": 0.92, "Hf": 0.04, "Pa": 0.04}, "lowest_empty_state_shares": {"Si": 0.0, "O": 0.1, "Hf": 0.0, "Pa": 0.89}, "threshold_shift_V": -1.615, "largest_force_left_eV_per_angstrom": 0.116, "dopants": {"Pa": {"effective_coordination_number": 5.51, "oxygen_bond_angstrom": 2.186, "share_of_its_oxygens_on_Si": 0.36, "share_of_its_oxygens_on_Hf": 0.54}}, "Si_O_Si_bridges": 39, "oxygens_on_one_Si": 17, "O_O_bonds": 0}, "structure_from_the_learned_potentials": {"cell_angstrom": [10.5, 10.5, 30.0], "elements": "Si O O Si O O Si O O O O O O O O O O O Si Si O Si O O O O Si Si O O Si O O Si Si O Si O Si Si O O O O Si Si O O O O O O O Si Si O O O Si Si Si O O Si O O O Si O O O Si O O O O Hf O O O O Hf O O O O Hf O O O O O O Hf O Hf O O Hf O O O O Hf Hf Hf Hf Hf O Hf Hf Hf Hf O Hf Hf Hf O Hf O O O O Hf O Hf O O O O O O O O O O Hf O O Hf O Hf O O O O Pa O O O O O O O O O O O O Pa O O O O Pa O Pa Pa Pa Pa O Pa", "tags": "0010011010001101100100001001101110110010011110000110110111001001011101011112112111121122221212222122122211212111212211221112211122121222112221121111111111111111111111111111", "positions_angstrom": [[9.808, 4.388, 6.177], [6.827, 3.411, 7.971], [1.33, 5.083, 14.834], [0.954, 9.727, 6.624], [6.502, 7.398, 5.628], [4.804, 6.424, 10.025], [2.898, 4.511, 9.333], [2.878, 5.903, 8.533], [8.425, 7.952, 9.896], [0.759, 0.532, 5.639], [5.803, 4.938, 6.18], [9.678, 7.114, 7.632], [9.562, 9.275, 16.833], [4.901, 9.662, 11.006], [9.866, 4.404, 7.792], [3.302, 8.492, 9.322], [8.901, 2.74, 12.57], [4.779, 7.23, 7.466], [6.358, 0.833, 6.612], [10.295, 10.137, 15.688], [8.28, 4.0, 5.783], [10.03, 7.358, 6.069], [0.396, 3.266, 5.684], [7.738, 0.859, 7.511], [5.695, 4.981, 12.098], [0.888, 8.255, 5.943], [6.811, 3.658, 6.374], [8.68, 9.393, 10.657], [2.931, 1.034, 14.363], [4.859, 0.7, 7.329], [0.136, 4.144, 9.18], [0.39, 4.541, 12.334], [3.859, 3.791, 13.542], [3.263, 0.778, 7.763], [5.759, 3.239, 9.132], [1.243, 7.016, 12.032], [3.914, 7.117, 8.809], [10.159, 9.804, 7.646], [5.991, 9.055, 12.058], [6.037, 6.415, 6.824], [4.265, 3.652, 8.79], [2.579, 8.919, 14.059], [6.257, 2.57, 10.405], [1.648, 3.639, 8.83], [5.153, 6.463, 11.643], [0.844, 1.93, 6.489], [7.196, 6.24, 7.982], [6.655, 10.052, 5.631], [10.175, 5.834, 5.502], [2.246, 9.834, 11.368], [0.279, 5.566, 9.968], [2.39, 1.992, 7.052], [9.96, 9.244, 11.524], [3.432, 9.797, 10.33], [7.415, 8.677, 6.026], [6.395, 7.528, 11.706], [10.044, 3.084, 10.271], [3.352, 0.659, 9.377], [9.21, 0.554, 8.158], [8.287, 7.394, 8.401], [10.346, 3.045, 11.903], [6.299, 2.237, 5.768], [8.869, 8.301, 5.381], [2.664, 10.13, 15.118], [10.222, 1.77, 7.689], [6.414, 3.347, 14.091], [7.386, 9.883, 11.603], [5.327, 4.478, 13.634], [7.6, 8.695, 7.668], [8.859, 0.218, 9.692], [2.43, 9.941, 7.292], [1.165, 5.596, 11.361], [6.348, 5.369, 20.933], [4.673, 8.218, 18.752], [1.416, 10.1, 16.153], [6.32, 9.01, 24.607], [2.699, 2.904, 17.737], [6.368, 0.106, 20.976], [2.822, 9.012, 24.609], [9.753, 0.125, 20.983], [9.775, 5.382, 20.986], [1.154, 6.834, 20.407], [6.34, 7.638, 16.183], [4.567, 6.607, 22.605], [7.236, 0.958, 14.385], [7.858, 7.913, 18.638], [4.565, 2.609, 24.181], [9.818, 6.571, 24.566], [1.069, 9.331, 22.796], [2.819, 3.758, 24.619], [8.075, 0.006, 18.986], [6.316, 1.316, 24.552], [5.364, 5.676, 14.686], [2.819, 10.446, 23.076], [1.061, 1.361, 22.596], [6.321, 10.447, 23.079], [4.565, 1.356, 22.596], [6.398, 2.604, 20.586], [9.82, 10.451, 23.082], [9.82, 9.014, 24.614], [4.237, 2.942, 19.209], [4.57, 9.329, 22.79], [8.069, 1.36, 22.6], [4.57, 7.863, 24.186], [0.899, 1.334, 20.48], [6.373, 9.296, 19.307], [1.066, 2.609, 24.186], [1.052, 8.895, 12.628], [6.314, 3.758, 24.609], [7.752, 6.551, 17.053], [8.085, 6.74, 20.51], [9.923, 4.073, 19.313], [8.072, 7.863, 24.186], [1.207, 2.886, 19.188], [6.317, 5.198, 23.085], [2.818, 5.198, 23.092], [4.479, 6.81, 20.404], [9.772, 2.635, 20.771], [1.07, 7.865, 24.191], [9.817, 1.318, 24.557], [4.974, 5.664, 18.773], [2.823, 0.539, 20.846], [5.204, 1.36, 12.834], [9.819, 5.201, 23.092], [8.072, 6.609, 22.604], [9.736, 9.245, 18.817], [9.81, 7.901, 20.402], [2.777, 8.11, 20.394], [8.07, 4.083, 22.799], [8.073, 9.332, 22.794], [2.828, 5.616, 20.943], [2.819, 6.57, 24.562], [4.999, 0.201, 18.878], [2.815, 1.316, 24.547], [1.068, 4.084, 22.804], [6.322, 6.567, 24.557], [8.129, 1.436, 20.464], [2.855, 0.873, 17.944], [4.564, 4.08, 22.794], [8.067, 2.612, 24.186], [9.816, 3.76, 24.618], [4.688, 1.38, 20.43], [0.709, 5.597, 18.895], [1.065, 6.612, 22.608], [2.968, 7.39, 16.31], [9.556, 6.555, 16.319], [5.277, 1.343, 15.199], [8.168, 5.432, 18.957], [7.104, 4.578, 16.857], [2.644, 4.85, 17.286], [0.763, 0.01, 18.989], [6.322, 7.905, 20.753], [4.075, 7.003, 12.693], [6.649, 1.802, 16.831], [9.66, 1.159, 15.829], [10.392, 9.595, 14.178], [2.613, 4.86, 10.904], [4.071, 9.886, 15.963], [1.453, 2.581, 16.152], [6.191, 4.087, 18.978], [5.64, 9.211, 13.615], [0.938, 2.101, 12.576], [1.097, 8.026, 18.427], [4.136, 2.714, 16.152], [1.136, 6.073, 16.699], [9.9, 3.965, 17.157], [7.053, 1.778, 12.438], [4.587, 7.647, 14.921], [2.02, 3.128, 14.317], [2.849, 9.44, 18.429], [8.23, 2.787, 18.777], [8.417, 2.771, 16.412]]}, "structure_after_r2SCAN": {"cell_angstrom": [10.5, 10.5, 30.0], "elements": "Si O O Si O O Si O O O O O O O O O O O Si Si O Si O O O O Si Si O O Si O O Si Si O Si O Si Si O O O O Si Si O O O O O O O Si Si O O O Si Si Si O O Si O O O Si O O O Si O O O O Hf O O O O Hf O O O O Hf O O O O O O Hf O Hf O O Hf O O O O Hf Hf Hf Hf Hf O Hf Hf Hf Hf O Hf Hf Hf O Hf O O O O Hf O Hf O O O O O O O O O O Hf O O Hf O Hf O O O O Pa O O O O O O O O O O O O Pa O O O O Pa O Pa Pa Pa Pa O Pa", "tags": "0010011010001101100100001001101110110010011110000110110111001001011101011112112111121122221212222122122211212111212211221112211122121222112221121111111111111111111111111111", "positions_angstrom": [[9.808, 4.388, 6.177], [6.827, 3.411, 7.971], [1.68, 4.86, 14.716], [0.954, 9.727, 6.624], [6.502, 7.398, 5.628], [4.861, 6.455, 9.984], [2.9, 4.496, 9.3], [2.878, 5.903, 8.533], [8.44, 7.941, 9.893], [0.759, 0.532, 5.639], [5.803, 4.938, 6.18], [9.678, 7.114, 7.632], [9.709, 8.821, 16.729], [4.958, 9.594, 10.972], [9.866, 4.404, 7.792], [3.294, 8.49, 9.314], [8.995, 2.757, 12.601], [4.779, 7.23, 7.466], [6.358, 0.833, 6.612], [10.403, 9.798, 15.676], [8.28, 4.0, 5.783], [10.03, 7.358, 6.069], [0.396, 3.266, 5.684], [7.738, 0.859, 7.511], [5.777, 4.984, 11.983], [0.888, 8.255, 5.943], [6.811, 3.658, 6.374], [8.723, 9.369, 10.648], [3.056, 0.688, 14.215], [4.859, 0.7, 7.329], [0.136, 4.116, 9.173], [0.496, 4.428, 12.309], [3.919, 3.448, 13.044], [3.263, 0.778, 7.763], [5.762, 3.246, 9.14], [1.286, 6.936, 12.008], [3.914, 7.117, 8.809], [10.159, 9.804, 7.646], [6.036, 9.053, 12.075], [6.037, 6.415, 6.824], [4.265, 3.652, 8.79], [2.635, 8.599, 13.997], [6.273, 2.564, 10.41], [1.646, 3.63, 8.8], [5.255, 6.469, 11.573], [0.844, 1.93, 6.489], [7.196, 6.24, 7.982], [6.655, 10.052, 5.631], [10.175, 5.834, 5.502], [2.328, 9.817, 11.398], [0.278, 5.523, 9.98], [2.39, 1.992, 7.052], [10.037, 9.223, 11.462], [3.481, 9.781, 10.324], [7.415, 8.677, 6.026], [6.479, 7.534, 11.698], [10.056, 3.03, 10.244], [3.378, 0.644, 9.377], [9.21, 0.554, 8.158], [8.287, 7.394, 8.401], [10.425, 2.961, 11.864], [6.299, 2.237, 5.768], [8.869, 8.301, 5.381], [2.753, 9.829, 15.022], [10.222, 1.77, 7.689], [6.433, 3.225, 13.807], [7.45, 9.86, 11.621], [5.267, 4.274, 13.389], [7.6, 8.695, 7.668], [8.858, 0.211, 9.693], [2.43, 9.941, 7.292], [1.205, 5.518, 11.346], [6.475, 4.931, 20.655], [4.83, 7.806, 18.534], [1.53, 9.792, 16.075], [6.446, 8.585, 24.348], [2.805, 2.534, 17.51], [6.486, -0.285, 20.73], [2.948, 8.587, 24.35], [9.887, -0.304, 20.686], [9.885, 4.944, 20.732], [1.297, 6.415, 20.179], [6.528, 7.215, 15.857], [4.693, 6.182, 22.346], [7.465, 1.001, 14.351], [8.007, 7.505, 18.439], [4.691, 2.184, 23.922], [9.944, 6.146, 24.307], [1.195, 8.906, 22.537], [2.944, 3.332, 24.36], [8.184, -0.417, 18.766], [6.442, 0.891, 24.293], [5.014, 5.31, 14.586], [2.945, 10.022, 22.817], [1.187, 0.936, 22.337], [6.447, 10.022, 22.82], [4.69, 0.931, 22.336], [6.515, 2.205, 20.306], [9.946, 10.026, 22.823], [9.946, 8.589, 24.355], [4.389, 2.556, 18.927], [4.696, 8.904, 22.531], [8.195, 0.935, 22.341], [4.696, 7.438, 23.927], [1.036, 0.941, 20.23], [6.503, 8.874, 19.112], [1.192, 2.184, 23.927], [1.115, 8.8, 12.572], [6.439, 3.333, 24.35], [7.958, 6.183, 16.816], [8.212, 6.309, 20.275], [10.022, 3.662, 19.054], [8.197, 7.438, 23.928], [1.339, 2.498, 18.95], [6.443, 4.772, 22.826], [2.943, 4.773, 22.832], [4.614, 6.406, 20.161], [9.883, 2.208, 20.495], [1.195, 7.44, 23.932], [9.943, 0.893, 24.298], [5.123, 5.266, 18.524], [2.955, 0.141, 20.574], [5.434, 1.065, 12.78], [9.945, 4.776, 22.833], [8.198, 6.184, 22.345], [9.886, 8.858, 18.74], [9.933, 7.472, 20.245], [2.933, 7.709, 20.167], [8.195, 3.658, 22.54], [8.199, 8.907, 22.535], [2.958, 5.194, 20.67], [2.945, 6.145, 24.303], [5.084, -0.252, 18.689], [2.941, 0.891, 24.288], [1.194, 3.659, 22.545], [6.448, 6.142, 24.298], [8.232, 1.035, 20.2], [3.027, 0.541, 17.711], [4.69, 3.655, 22.535], [8.193, 2.186, 23.927], [9.942, 3.335, 24.359], [4.808, 0.997, 20.181], [0.777, 5.208, 18.658], [1.191, 6.187, 22.349], [3.095, 7.221, 16.299], [9.723, 6.17, 16.054], [5.357, 0.983, 15.054], [8.283, 5.019, 18.699], [7.283, 4.25, 16.552], [2.757, 4.515, 17.19], [0.968, -0.419, 18.774], [6.458, 7.488, 20.546], [4.189, 6.969, 12.65], [6.528, 1.634, 16.673], [9.748, 0.778, 15.921], [10.46, 9.387, 14.125], [2.656, 4.842, 10.867], [4.179, 9.575, 15.841], [1.528, 2.287, 15.905], [6.32, 3.698, 18.733], [5.697, 9.14, 13.647], [0.984, 1.948, 12.471], [1.221, 7.612, 18.273], [4.126, 2.496, 15.728], [1.315, 5.797, 16.572], [9.993, 3.578, 16.928], [7.212, 1.731, 12.362], [4.66, 7.375, 14.847], [2.235, 2.873, 14.16], [3.004, 9.059, 18.248], [8.334, 2.375, 18.488], [8.498, 2.428, 16.172]]}, "run_times": ["melt and quench of 2 cells with the learned potential PET-MAD, 64 runs (172 atoms): 2,159 to 5,336 s each on 4 vCPUs (AMD EPYC, Intel Xeon).", "r²SCAN relaxation, 128 runs (172 atoms): 265 to 5,356 s each on 16 vCPUs (AMD EPYC, Intel Xeon).", "HSE06 single point, 4 runs (172 atoms): 489 to 1,378 s each on 16 vCPUs (AMD EPYC, Intel Xeon)."]}